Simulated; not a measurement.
{"formula": "CuMg7O8", "space_group": "P4/mmm", "property": "quasiparticle band gap", "method": {"name": "G₀W₀ from HSE06, without phonons or spin–orbit coupling", "program": "VASP 6.6.1", "known_error": "In our tests on 15 magnetic insulators of 3d metals, G₀W₀ from HSE06 was within 0.45 eV of the measured gap, mostly an optical one, in five of divalent manganese, and 0.8 to 1.8 eV too wide in the others, but in one more, which r²SCAN leaves nearly without a gap, it was 1.1 eV too narrow."}, "notes": ["The remaining notes are on the crystal's structure and ground state.", "Without a U, r²SCAN can turn an insulating oxide or halide with moments into a metal.", "r²SCAN can give a metal moments that are too large, or that the real one lacks, and can choose the wrong order."], "caution": "The crystal's structure or ground state is in some doubt; see the notes after the results.", "values": {"band_gap_eV": null}, "structure": {"cell": {"a": 4.211, "c": 8.382}, "sites": [["Cu", "1a", 0, 0, 0], ["Mg", "1b", 0, 0, 0.5], ["Mg", "1c", 0.5, 0.5, 0], ["Mg", "1d", 0.5, 0.5, 0.5], ["Mg", "4i", 0, 0.5, 0.248], ["O", "2e", 0, 0.5, 0.5], ["O", "2f", 0, 0.5, 0], ["O", "2g", 0, 0, 0.2507], ["O", "2h", 0.5, 0.5, 0.2492]], "relaxed_in": "r²SCAN", "starting_structure": "a calculated one, made by putting other elements into a structure from the Materials Project or the Crystallography Open Database and relaxing it with the learned potential PET-OMat"}, "ground_state": {"method": "r²SCAN", "program": "our DFT code", "energy_above_hull_meV_per_atom": 22, "band_gap_eV": 0.0, "magnetic_order": "ferromagnetic", "kind_of_order_is_decided_in_this_method": false}, "notes_on_the_results": {"notes": ["G₀W₀ gives no result, since VASP's run in HSE06 ended with no gap, and so would screen the crystal as a metal. The ground state has a gap, so that run settled in another state.", "The remaining notes are on the crystal's structure and ground state.", "The magnetic order is undecided, since the lowest states are too close to rank with confidence.", "The Cu ions lie on a symmetry axis and, by a rough count from the net moment, may have their d level partly filled, and no run started from a Jahn–Teller distortion that alternates from ion to ion. So r²SCAN could have missed a gap that needs such a distortion, or an order of the orbitals or charges.", "The ground state's Fermi level lies about 1.2 eV below a gap of about 1.9 eV, with 1 hole between them for every 16 atoms."]}, "run_times": {"this_property": ["Our DFT code, HSE06 single point with band energies (16 atoms, 128 k-points, bands at 3 k-points, spin-polarised): 68 s on 16 vCPUs (AMD EPYC).", "Our DFT code, PBEsol+U single point, 6 runs (16 atoms, 18 k-points, spin-polarised): 4 to 11 s each on 4 vCPUs, summing to 49 s.", "Our DFT code, PBEsol+U search for the lowest filling of the orbitals (16 atoms, 18 k-points, spin-polarised, light settings): 7 s on 4 vCPUs (Intel Xeon).", "Our DFT code, HSE06 single point with band energies (16 atoms, 128 k-points, bands at 3 k-points, spin-polarised): 2.2 min on 16 vCPUs (AMD EPYC)."]}}